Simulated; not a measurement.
{"formula": "ScZr2Al", "space_group": "Cmcm", "property": "orbital make-up of the electronic states", "method": {"name": "r²SCAN, with Löwdin's projections of the states", "program": "our DFT code", "known_error": "In our tests on 61 crystals, our DFT code and VASP agreed within 0.05 eV on a centre and 1 point on a share nine times in ten, but another choice of orbitals often changes a share by 10 to 60% of itself, and typically moves a centre by 0.1 eV, or by 0.3 for an early metal's d and 0.7 for a metal's p."}, "notes": ["Our DFT code projects the states on free atoms' orbitals, made orthogonal by Löwdin's method, and our own script averages over energy, so counts and shares are approximate.", "A shell's centre is the mean energy of the middle 80% of its filled states, over all its element's atoms, and its marks are the means around their 10% and 90% points. Its count includes its share of the bonds, so a formally empty shell has one too.", "Energies are from the Fermi level, and states are counted down to −17 eV. A shell may have gaps between its marks, so its centre is a mean and needn't be a level. Weight in a distant band can pull a mark far out, and the centre too.", "Densities of states are of both spins, and are converged to about 5%, except beside narrow peaks and in dips. Those at the Fermi level are averaged over about 0.1 eV, so beside a steep edge they take in its tail.", "The rest of the states lies in shells that aren't named, such as most elements' outer s, or in no orbital, as between the atoms. Most metals' empty p shells aren't projected on, so their neighbours' counts and shares take in part of that weight.", "The d shell of Sc is wide enough to take in part of the neighbours' states, so its weight in the filled states and at the Fermi level can be too high."], "caution": "The crystal's structure or ground state is in some doubt; see the notes after the results.", "values": {"filled_shells": {"Sc 3d": {"electrons_per_atom": 1.8, "centre_eV": -1.19, "lower_mark_eV": -3.3, "upper_mark_eV": -0.2}, "Zr 4d": {"electrons_per_atom": 3.2, "centre_eV": -1.29, "lower_mark_eV": -3.3, "upper_mark_eV": -0.2}, "Al 3p": {"electrons_per_atom": 2.5, "centre_eV": -2.08, "lower_mark_eV": -3.6, "upper_mark_eV": -0.7}}, "states_at_the_fermi_level_per_eV_per_atom": 1.04, "mean_states_per_eV_per_atom_in_ranges_from_the_fermi_level": {"−1.5 to 0 eV": 1.01, "−0.3 to 0 eV": 1.39, "0 to 0.3 eV": 0.89, "0 to 1.5 eV": 0.95}, "shares_at_the_fermi_level_percent": {"Zr 4d": 63, "Sc 3d": 23, "Al 3p": 6, "the rest": 8}, "states_at_the_fermi_level_per_eV_per_atom_of_its_element": {"Sc 3d": 0.94, "Zr 4d": 1.31, "Al 3p": 0.25}}, "structure": {"cell": {"a": 6.217, "b": 10.737, "c": 5.065}, "sites": [["Sc", "4c", 0, 0.1694, 0.25], ["Zr", "8g", 0.2395, 0.4129, 0.25], ["Al", "4c", 0, 0.6671, 0.25]], "relaxed_in": "r²SCAN", "starting_structure": "a calculated one from the Open Quantum Materials Database"}, "ground_state": {"method": "r²SCAN", "program": "our DFT code", "energy_above_hull_meV_per_atom": 40, "magnetic_order": "none"}, "notes_on_the_results": {"notes": ["Within 1.5 eV of the Fermi level the density of states, per eV and atom and averaged over about 0.1 eV, is highest (1.56) at +1.10 eV. It stays above half of that from +0.68 to +1.48 eV. Within 1.5 eV of the Fermi level it is lowest (0.44) at +0.40 eV.", "The remaining notes are on the crystal's structure and ground state.", "Another structure of this formula, one from Alexandria in space group P4/mmm, lies 9 meV per atom below the crystal."]}, "run_times": {"this_property": ["Our DFT code, r²SCAN single point with density of states (8 atoms, 7×7×7 k-mesh, 1,872-point k-mesh for the density of states): 32 s on 16 vCPUs (Intel Xeon)."]}}